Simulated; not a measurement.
{"property": "adsorption energy beyond DFT", "adsorbate": "SiH4", "adsorbate_name": "silane", "adsorbate_formula": "H4Si", "surface": "Mo(110), with half a layer of O in threefold hollows (2×1)", "series": ["Adsorption of the hydrides of Si, P, S and Cl on Mo(110), with half a layer of O in threefold hollows (2×1), changing the element", "Adsorption of the chlorosilanes on Mo(110), with half a layer of O in threefold hollows (2×1), changing the number of Cl", "Adsorption of the compounds SiX4 on Mo(110), with half a layer of O in threefold hollows (2×1), changing the ligands", "Adsorption of the compounds MH4 on Mo(110), with half a layer of O in threefold hollows (2×1), changing the central atom M", "Adsorption of SiH4 on metals with adsorbed O, changing the metal, with its usual cover of O", "Adsorption of SiH4 on the metals, nitrides and oxides that meet in selective deposition, changing the surface"], "definition": "The energy of the slab with one adsorbate, less those of the relaxed clean slab and the free adsorbate, so that a negative one means binding. It has no zero-point, thermal or spin–orbit term.", "slab": "The slab was cut from the bulk crystal, with 4 atomic layers. The lowest 2 are held at the bulk's places. Its cell has 64 Mo and 8 O, and one adsorbate on one side, which is 0.89 per nm².", "structures": "A value beyond DFT is from single points on r²SCAN+rVV10's lattice and structures, and not at its own minimum. The structure with the adsorbate is the lowest found in which it stays whole, from poses that learned potentials proposed. 1 of its H is bonded to 1 Mo of the surface.", "methods": {"RPA": "Exact exchange and the RPA's correlation on PBEsol's orbitals, with PAW, cutoffs of 570 eV for the orbitals and 200 eV for the response, and the DFT code's own corrections for that cutoff and for the mesh. It takes the whole slab, without spin, in a cell 24 Å high, with a shifted 2×2 mesh, and the free adsorbate in a box. The slab has Fermi–Dirac smearing of 0.1 eV.", "the functionals": "Plane-wave PAW DFT, with a dipole correction and Gaussian smearing of 0.2 eV, extrapolated to none. r²SCAN+rVV10 relaxed the slabs at a cutoff of 570 eV with a Γ-centred 3×3 mesh. rev-vdW-DF2, vdW-DF2 and RPBE each relaxed the lowest structure and its references again, with no search of its own (so a looser form may be lower in it) and with the slab scaled to its own lattice, at 510 eV (570 for vdW-DF2). The free adsorbate is in a box, at Γ with 0.01 eV of smearing. The DFT code's cutoffs are the middle of a smooth edge, and its single points have its search for lower electronic states. The slab's runs have no spin."}, "known_errors": {"beyond DFT": "This sort of face and adsorbate is unchecked against measurements. Against 16 measured energies of NH₃ and small organic molecules on Cu, Ag, Au and Pt, RPA erred by 0.12 eV (18%) on average, and missed our marks for changes between like cases; r²SCAN+rVV10 erred by 0.22 eV (31%) in the same cases. In tests of convergence alone, a finer mesh or a higher response cutoff moved the RPA by 0.01 eV (1%) on average.", "the functionals": "This sort of face wasn't checked against measurements. On others r²SCAN+rVV10 mostly bound small adsorbates too strongly, with mean errors of 23% for atoms, radicals and CO on bare metals, 31% for other molecules there and 41% on bare conducting compounds. Against the RPA on its own structures, on Cu, Ru, Mo and TiN, r²SCAN+rVV10 bound molecules more strongly by 0.42 eV on average (44%, in 38 cases), and atoms and radicals by 0.45 eV (12%, in 17). rev-vdW-DF2 did so by 21% and 13%. In 70 random cases, two searches that were at least as thorough as this one differed by over 0.05 eV in five (by up to 1.2 eV, or about 50%), and in a sixth only one of them found a minimum with the molecule whole. So a lower structure is missed in a few per cent or more. In 25 cases, 1.3 to 2 times the area moved the energy by 0.02 eV on average (1%), and 0.19 at most. On ten metallic faces two more held layers moved CO's and O's energies by 0.06 eV on average (2%), and by 0.13 at most."}, "notes": ["The pattern of O is borrowed from W(110).", "In r²SCAN+rVV10 the search also met a lower product of a reaction, so the whole adsorbate is at best metastable."], "adsorption_energy_eV": {"RPA": -0.28, "r²SCAN+rVV10": -0.43, "rev-vdW-DF2": -0.38, "vdW-DF2": -0.25, "RPBE": -0.02}, "agreement": "All the methods agree on the sign.", "structure": {"about": "In Å, from the slab's nearest atom, with z along the outward normal.", "cell_ang": [[10.891, 0.0, 0.0], [-3.63, 10.268, 0.0], [0.0, 0.0, 25.0]], "adsorbate": ["Si -0.30 0.00 3.18", "H -0.03 1.42 3.50", "H -1.43 -0.54 3.97", "H 0.89 -0.86 3.25", "H -0.92 0.00 1.76"], "nearest_atoms_of_the_slab": ["Mo 0.00 0.00 0.00", "Mo -2.61 -0.07 -0.04", "O 1.51 0.90 1.13", "O 2.35 -1.70 1.11", "O -3.10 -1.70 1.09", "O 0.53 3.43 1.09", "Mo -0.89 2.62 -0.11", "Mo -1.68 -2.65 -0.02", "O -4.01 0.87 1.10", "Mo 0.92 -2.53 -0.08"]}, "run_times": ["the RPA on PBEsol's orbitals, in the DFT code, 2 runs (72 to 77 atoms): 219 to 229 s each on one H200.", "the RPA on PBEsol's orbitals, for the free adsorbate, in the DFT code (5 atoms): 13 s on one H200."]}